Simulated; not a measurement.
{"formula": "Rb2AuBrF8", "space_group": "Immm", "property": "electric field gradients and quadrupole couplings", "method": {"name": "r²SCAN", "program": "dft", "known_error": "These runs use's own PAW data, which differ from the ground state's."}, "notes": ["The gradients are for atoms at rest. Vzz is the tensor's principal value of largest size. A coupling is the size of eQVzz/h, for the isotope's tabulated quadrupole moment Q (Stone, IAEA, INDC(NDS)-0833, 2021). A site's number counts its element's sites in the structure's order.", "Spin–orbit coupling is left out, which can move the gradients at and beside Au. In our tests it moved some heavy elements' by next to nothing, and Bi's in Bi₂Se₃ by over half.", "The remaining notes are on the crystal's structure and ground state.", "In our tests on compounds of Rh, Ir, Pd, Pt or Au with oxygen or a halogen, the gap in r²SCAN was typically 30 to 50% narrower than HSE06's, which may itself be too wide."], "structure": {"cell": {"a": 5.211, "b": 6.55, "c": 12.056}, "sites": [["Rb", "4i", 0, 0, 0.2177], ["Au", "2b", 0, 0.5, 0.5], ["Br", "2d", 0.5, 0, 0.5], ["F", "4g", 0, 0.2079, 0], ["F", "4j", 0.5, 0, 0.3407], ["F", "8l", 0, 0.2971, 0.3834]], "relaxed_in": "r²SCAN", "starting_structure": "a calculated one, made by putting other elements into a structure from the Materials Project or the Crystallography Open Database and relaxing it with the learned potential PET-OMat"}, "values": {"sites": {"Rb": {"Vzz_1e21_V_per_m2": -2.15, "asymmetry": 0.14, "isotope": "87Rb", "quadrupole_coupling_size_MHz": 6.93, "highest_NQR_line_MHz": 3.48}, "Au": {"Vzz_1e21_V_per_m2": -18.6, "asymmetry": 0.27, "Vzz_axis": "along a", "isotope": "197Au", "quadrupole_coupling_size_MHz": 246, "highest_NQR_line_MHz": 124}, "Br": {"Vzz_1e21_V_per_m2": -158, "asymmetry": 0.0, "isotope": "79Br", "quadrupole_coupling_size_MHz": 1179, "highest_NQR_line_MHz": 589}, "F1": {"Vzz_1e21_V_per_m2": 19.8, "asymmetry": 0.21}, "F2": {"Vzz_1e21_V_per_m2": 19.6, "asymmetry": 0.18}, "F3": {"Vzz_1e21_V_per_m2": 22.6, "asymmetry": 0.05}}}, "ground_state": {"method": "r²SCAN", "program": "dft", "energy_above_hull_meV_per_atom": 2, "magnetic_order": "none"}, "notes_on_the_results": {"notes": ["By Löwdin's projections in the DFT code, Au's d orbitals hold 8.82 electrons, and dxy + dx²−y² − (dxz + dyz)/2 − dz² is −0.90, with z along the axis of Vzz. These counts move charge from anions to cations, so they compare only between sites with like neighbours, and to about 0.03 electron. A positive imbalance makes Vzz more positive, but uneven p orbitals, which aren't counted, often outweigh it.", "The gradient at Au is less sure than the known error says. Those of linear gold(I) were 11 to 38% too small, and those of square-planar gold(III) up to 1.9 mm/s off, most of all where the measured one is near zero."]}, "run_times": {"this_property": ["r²SCAN single point with electric field gradients (12 atoms, 240 k-points): 24 s on 4 vCPUs (Intel Xeon).", "r²SCAN single point (12 atoms, 240 k-points): 34 s on 4 vCPUs (Intel Xeon).", "Together these used 3.9 vCPU-minutes."]}}